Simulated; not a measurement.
{"formula": "Cu4TiSe4", "space_group": "I-42m", "property": "surface energy and band edges", "of": {"face": "(0 0 1)", "termination": "half a plane of Cu, with 2 Se at 1.37 Å beneath it as cut"}, "method": {"name": "r²SCAN on a slab, with HSE06 for the band edges that are marked so", "program": "dft", "known_error": "In our tests on ten faces, ionisation energies were on average 0.4 eV off in HSE06 and 0.8 in r²SCAN, and up to 1.1 and 1.7 too low (MgO), and seven faces' affinities 0.3 and 0.4 eV off on average, and up to 0.9 and 1.2; the surface energy is untested."}, "notes": ["The cut leaves half of one plane on each side, and a face that ends in a whole plane can have very different values.", "The cut breaks 12.6 Cu–Se (2.46 Å) bonds per nm², for the two new faces together.", "The slab is bare and stoichiometric. A learned potential (PET-OMat) chose its cut and starting positions, from which r²SCAN relaxed it, with its middle held. A reconstruction may have been missed.", "The remaining notes are on the crystal's structure and ground state.", "r²SCAN puts Cu's and Ag's filled d levels too high, so such a compound's gap is typically 0.6 to 1.1 eV too narrow, and can close."], "structure": {"cell": {"a": 5.627, "c": 11.209}, "sites": [["Cu", "4c", 0, 0.5, 0], ["Cu", "4e", 0, 0, 0.2472], ["Ti", "2a", 0, 0, 0], ["Se", "8i", 0.2506, 0.2506, 0.375]], "relaxed_in": "r²SCAN", "starting_structure": "a calculated one, made by putting other elements into a structure from the Materials Project or the Crystallography Open Database and relaxing it with the learned potential PET-OMat", "slab": {"atoms": 36, "thickness_A": 22.4, "surface_cell": {"a": 5.63, "b": 5.63, "gamma": 90.0}}}, "values": {"surface_energy_J_per_m2": 0.59, "ionisation_energy_eV": 4.18, "electron_affinity_eV": 2.76, "ionisation_energy_hse06_eV": 4.57, "electron_affinity_hse06_eV": 2.47, "gap_at_face_eV": 1.42, "tensile_surface_stress_averaged_over_directions_N_per_m": -0.1, "outer_atoms_move_out_from_slab_middle_A": {"Cu": -0.26}}, "ground_state": {"method": "r²SCAN", "program": "dft", "energy_above_hull_meV_per_atom": 0, "magnetic_order": "none"}, "run_times": {"this_property": ["The learned potential PET-OMat, first guess at the structure, which DFT may not use (9 atoms): 11 s on 4 vCPUs (Intel Xeon).", "The learned potential PET-OMat, screening and relaxations of candidate slabs, 3 runs (at most 128 atoms): from 44 s (1 face) to 6.4 min (13 faces) on 16 vCPUs (AMD EPYC), summing to 8.6 min.", "r²SCAN single point, 12 runs (cell with vacuum): from 17 s (36 atoms, 9 k-points) to 2.8 min (36 atoms, 80 k-points) on 16 vCPUs (Intel Xeon), summing to 15 min.", "r²SCAN single point, 11 runs: from 25 s (9 atoms, 80 k-points) to 6.1 min (9 atoms, 1,040 k-points) on 4 vCPUs (Intel Xeon), summing to 15 min.", "r²SCAN relaxation in a fixed cell, 8 runs (cell with vacuum): from 18 s (36 atoms, 9 k-points, 2 steps) to 2.4 min (72 atoms, 6 k-points, 5 steps) on 16 vCPUs (Intel Xeon), summing to 9.9 min.", "r²SCAN single point with band energies, 4 runs (cell with vacuum): from 41 s (36 atoms, 16 k-points, bands at 17 k-points) to 4.8 min (72 atoms, 6 k-points, bands at 17 k-points) on 16 vCPUs (Intel Xeon), summing to 11 min.", "r²SCAN single point with band energies (9 atoms, 75 k-points, bands at 1 k-point): 16 s on 4 vCPUs (Intel Xeon).", "HSE06 single point with band energies (9 atoms, 75 k-points, bands at 6 k-points): 43 s on 16 vCPUs (Intel Xeon).", "HSE06 single point, 4 runs (cell with vacuum): from 1.7 min (27 atoms, 9 k-points) to 4.7 min (36 atoms, 9 k-points) on 16 vCPUs (Intel Xeon), summing to 12 min.", "Together these used 16 vCPU-hours.", "These runs were for 5 cuts of its faces together."]}}